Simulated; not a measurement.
{"material": "amorphous SiO₂/largely crystalline HfO₂ with an oxide layer of 75% Ga and 25% C", "family": "dipole layers between amorphous silica and largely crystalline hafnia", "design": {"dopant": "C", "codopant": "Ga", "share": 75}, "added_cations_1e14_per_cm2": {"C": 1.81, "Ga": 5.44}, "method": "Learned potentials made this structure. NEP89 quenched the two films, and PET-MAD relaxed them, and then, with every mass set to 25 u, melted the middle of the stack at 5000 K, held it at 3200 K for 4.5 ps, cooled it to 1400 K in 9 ps and then to 100 K, and relaxed it. r²SCAN at 500 eV (PAW, Γ point, dipole correction) then relaxed it for up to 12 steps, towards 0.12 eV/Å. Atoms tagged 0 stayed where the potentials put them, and those tagged 2 moved as one body. The undoped stacks' and crystalline oxides' values were calculated beforehand in the DFT code, with the same PAW files. A threshold shift is the vacuum step of a blank, which is the same stack with a layer of HfO₂, less this stack's. In trials with C alone, no chain of bonds joined the silica to the hafnia in 12 of 16 cells. The shift of such a cell is that of two separate faces with the oxide between them, and not of a bonded gate stack. About half of the carbon was free CO₂.", "check_against_measurements": "This method missed its check: for six elements, differences between mean shifts were 0.32 V off, where 0.25 was allowed and predicting no change gives 0.44. That supports a large change's direction, and not its size. The other quantities are unchecked. No measured shift was compared for C. No measured shift was compared for Ga.", "limits": "There is no silicon channel, gate metal or fixed charge, and the layer was put at the interface by hand. The potentials have no explicit long-range electrostatics. PET-MAD's energies favour large dipoles more than r²SCAN's do, so it probably exaggerates differences between layers. The slab's free faces can set its gap. The melt's height is fixed by an assumed volume for each oxide, which the added thickness mostly repeats.", "note": "This is one small glass. Its step scatters from glass to glass by 0.6 to 1.2 V, depending on the layer, so only the mean of many is a prediction. A state's shares are as the DFT code divides it among the atoms, and another division would give other shares.", "zero_of_the_shifts": "The blank only adds HfO₂ to HfO₂, which should shift nothing, yet its vacuum step lies 0.26 ± 0.05 V from that of the stack with no layer, for an unknown cause. So the zero of these shifts is unsure by about that much, and those from the blank were mostly more negative than the measured ones.", "threshold_shift_of_all_cells_V": {"mean": 0.051, "standard_error": 0.082, "cells": 126, "mean_from_the_stack_with_no_layer": 0.314}, "r2SCAN": {"vacuum_step_hafnia_less_silica_eV": -1.643, "slab_gap_eV": 4.15, "highest_filled_state_shares": {"O": 0.94, "Si": 0.01, "Hf": 0.04, "Ga": 0.01, "C": 0.0}, "lowest_empty_state_shares": {"O": 0.49, "Si": 0.01, "Hf": 0.37, "Ga": 0.12, "C": 0.01}, "threshold_shift_V": 0.909, "largest_force_left_eV_per_angstrom": 0.101, "dopants": {"C": {"effective_coordination_number": 2.46, "oxygen_bond_angstrom": 1.219, "share_of_its_oxygens_on_Si": 0.0, "share_of_its_oxygens_on_Hf": 0.6}, "Ga": {"effective_coordination_number": 4.24, "oxygen_bond_angstrom": 1.891, "share_of_its_oxygens_on_Si": 0.18, "share_of_its_oxygens_on_Hf": 0.86}}, "Si_O_Si_bridges": 44, "oxygens_on_one_Si": 8, "O_O_bonds": 0}, "structure_from_the_learned_potentials": {"cell_angstrom": [10.5, 10.5, 29.0], "elements": "O O Si O O O O O O O Si O O O Si Si O O Si Si O O Si Si O O Si O Si Si O Si Si Si Si Si O Si Si O Si O Si O O O O O Si O O O O O O Si O O O O O O O Si O O Si O O O O O O Hf Hf Hf O O O Hf O O O O O Hf O O O Hf Hf Hf O O O Hf O O O O O Hf O O O O O O O Hf O O O O Hf O Hf O O Hf Hf O O O Hf O O O O O Hf O Hf Hf Hf Hf O Hf O O O Hf O Hf Ga Ga C O O O O O O O O Ga O Ga Ga O O Ga C O O", "tags": "101000101101001011110110100000111000111111111010111100001000001000010111221122212111221111121222212112122121221211111212211122222221111211122221111111111111111111111", "positions_angstrom": [[8.524, 8.436, 10.077], [10.096, 2.97, 6.086], [0.792, 10.412, 11.365], [10.276, 7.886, 8.209], [8.275, 9.634, 7.565], [0.673, 5.413, 7.327], [8.233, 4.992, 10.384], [6.567, 9.819, 5.42], [1.126, 6.402, 9.802], [0.918, 1.487, 11.589], [7.968, 6.648, 6.434], [6.257, 6.766, 10.328], [10.433, 0.871, 7.63], [6.603, 4.826, 8.426], [4.84, 7.509, 10.655], [10.237, 1.318, 6.075], [4.211, 3.982, 12.997], [10.172, 1.908, 13.972], [7.29, 1.485, 11.456], [2.333, 5.61, 10.516], [8.426, 7.992, 5.579], [3.529, 2.528, 11.053], [4.841, 3.229, 11.703], [3.906, 7.888, 7.984], [5.0, 8.162, 12.113], [9.047, 0.356, 5.451], [1.273, 0.52, 8.461], [5.052, 3.951, 6.605], [8.095, 9.594, 5.952], [8.754, 8.41, 8.517], [5.642, 4.299, 10.805], [1.356, 9.38, 14.107], [3.039, 2.799, 9.55], [2.573, 0.771, 5.921], [4.541, 2.48, 7.056], [5.128, 10.182, 6.086], [1.688, 9.758, 12.529], [0.345, 2.586, 12.611], [8.288, 9.424, 11.297], [10.251, 9.432, 14.336], [6.682, 5.242, 9.991], [1.84, 7.854, 14.165], [2.689, 4.483, 13.266], [2.566, 4.338, 9.538], [2.028, 5.371, 12.077], [2.347, 10.496, 7.357], [5.856, 2.026, 11.942], [4.578, 6.407, 7.836], [9.098, 3.634, 10.124], [10.075, 3.553, 11.476], [3.716, 6.379, 10.615], [8.064, 2.387, 10.337], [7.896, 7.128, 8.004], [5.435, 1.147, 6.768], [3.135, 2.264, 6.26], [9.962, 4.317, 7.048], [7.197, 0.007, 10.776], [4.354, 2.448, 8.662], [2.32, 7.533, 7.746], [6.473, 6.124, 6.077], [8.878, 5.3, 6.324], [1.109, 0.936, 5.24], [4.334, 8.488, 9.448], [0.96, 6.769, 8.221], [9.624, 3.639, 8.494], [4.681, 8.892, 6.971], [5.628, 5.337, 7.228], [1.803, 1.941, 9.024], [3.78, 10.468, 5.162], [9.745, 10.042, 11.622], [1.572, 3.336, 13.34], [1.123, 10.082, 9.788], [5.802, 5.703, 21.828], [7.057, 2.201, 23.409], [8.451, 4.017, 17.955], [4.123, 2.169, 19.516], [8.525, 5.705, 22.014], [5.803, 2.202, 21.827], [5.765, 0.452, 23.784], [3.355, 7.57, 18.334], [5.763, 7.458, 23.784], [2.221, 2.076, 19.519], [5.602, 2.046, 17.966], [10.014, 3.801, 16.574], [0.51, 3.954, 23.776], [9.641, 7.453, 22.302], [2.19, 9.386, 18.3], [9.807, 7.553, 20.145], [4.494, 7.517, 20.139], [6.184, 8.008, 13.693], [8.64, 0.026, 14.246], [7.059, 9.2, 23.409], [6.998, 7.454, 19.736], [3.277, 2.204, 22.023], [5.806, 9.198, 21.826], [9.64, 3.953, 22.301], [0.511, 0.453, 23.776], [9.838, 9.176, 18.068], [8.527, 9.202, 22.015], [4.5, 4.041, 20.145], [6.989, 9.47, 14.954], [4.389, 7.456, 22.314], [7.835, 8.788, 12.705], [8.207, 7.452, 23.832], [2.952, 3.954, 23.836], [7.124, 4.456, 16.659], [5.764, 3.956, 23.784], [10.004, 3.95, 20.12], [8.204, 3.953, 23.828], [1.802, 9.202, 23.409], [2.746, 5.288, 14.692], [0.51, 7.453, 23.776], [7.408, 9.834, 18.526], [9.448, 5.94, 18.169], [5.738, 5.67, 19.69], [8.03, 1.264, 12.852], [0.282, 2.138, 19.535], [0.553, 5.697, 21.82], [7.3, 4.635, 19.451], [1.803, 5.701, 23.408], [7.059, 5.703, 23.409], [8.857, 2.09, 18.553], [4.671, 0.363, 20.189], [1.833, 2.905, 15.997], [9.64, 0.454, 22.303], [3.275, 9.206, 22.023], [2.951, 0.454, 23.838], [3.276, 5.705, 22.022], [0.55, 2.201, 21.821], [8.206, 0.452, 23.831], [4.391, 0.454, 22.315], [10.179, 0.345, 20.172], [8.436, 7.724, 18.393], [0.648, 9.077, 19.643], [5.867, 9.205, 19.705], [4.392, 3.956, 22.312], [4.671, 8.161, 15.212], [1.375, 4.698, 16.428], [6.367, 6.262, 14.487], [0.552, 9.199, 21.821], [8.523, 2.202, 22.015], [1.804, 2.203, 23.408], [2.949, 7.454, 23.837], [0.412, 5.732, 19.645], [6.275, 5.992, 16.307], [5.889, 9.119, 16.423], [4.958, 1.248, 17.198], [7.141, 7.599, 16.866], [2.065, 10.3, 15.258], [1.541, 4.716, 18.404], [9.76, 6.534, 12.881], [3.671, 1.223, 17.52], [10.446, 5.944, 15.012], [5.455, 0.559, 16.288], [8.922, 0.914, 16.036], [0.064, 2.131, 15.857], [2.435, 6.703, 16.791], [3.126, 7.119, 15.121], [2.09, 0.248, 17.008], [1.798, 7.281, 19.634], [4.84, 8.969, 17.965], [8.876, 0.377, 17.818], [10.13, 6.263, 13.93], [4.976, 6.134, 17.811], [0.562, 1.155, 17.554]]}, "structure_after_r2SCAN": {"cell_angstrom": [10.5, 10.5, 29.0], "elements": "O O Si O O O O O O O Si O O O Si Si O O Si Si O O Si Si O O Si O Si Si O Si Si Si Si Si O Si Si O Si O Si O O O O O Si O O O O O O Si O O O O O O O Si O O Si O O O O O O Hf Hf Hf O O O Hf O O O O O Hf O O O Hf Hf Hf O O O Hf O O O O O Hf O O O O O O O Hf O O O O Hf O Hf O O Hf Hf O O O Hf O O O O O Hf O Hf Hf Hf Hf O Hf O O O Hf O Hf Ga Ga C O O O O O O O O Ga O Ga Ga O O Ga C O O", "tags": "101000101101001011110110100000111000111111111010111100001000001000010111221122212111221111121222212112122121221211111212211122222221111211122221111111111111111111111", "positions_angstrom": [[8.582, 8.446, 10.079], [10.096, 2.97, 6.086], [0.793, 10.442, 11.331], [10.276, 7.886, 8.209], [8.275, 9.634, 7.565], [0.673, 5.413, 7.327], [8.242, 5.017, 10.375], [6.567, 9.819, 5.42], [1.126, 6.412, 9.802], [0.972, 1.516, 11.516], [7.968, 6.648, 6.434], [6.268, 6.795, 10.316], [10.433, 0.871, 7.63], [6.603, 4.826, 8.426], [4.839, 7.527, 10.621], [10.237, 1.318, 6.075], [4.243, 3.955, 13.001], [10.218, 1.861, 13.859], [7.275, 1.5, 11.41], [2.353, 5.617, 10.468], [8.426, 7.992, 5.579], [3.495, 2.6, 11.039], [4.846, 3.238, 11.673], [3.906, 7.888, 7.984], [4.971, 8.202, 12.068], [9.047, 0.356, 5.451], [1.273, 0.52, 8.461], [5.052, 3.951, 6.605], [8.095, 9.594, 5.952], [8.754, 8.41, 8.517], [5.662, 4.328, 10.818], [1.395, 9.373, 14.037], [3.031, 2.818, 9.522], [2.573, 0.771, 5.921], [4.541, 2.48, 7.056], [5.128, 10.182, 6.086], [1.696, 9.771, 12.466], [0.377, 2.603, 12.533], [8.307, 9.456, 11.26], [10.298, 9.402, 14.306], [6.69, 5.265, 9.984], [1.906, 7.857, 14.052], [2.724, 4.476, 13.217], [2.562, 4.358, 9.469], [2.085, 5.37, 12.032], [2.347, 10.496, 7.357], [5.809, 1.986, 11.839], [4.578, 6.407, 7.836], [9.092, 3.654, 10.101], [10.094, 3.566, 11.426], [3.743, 6.374, 10.548], [8.055, 2.415, 10.314], [7.896, 7.128, 8.004], [5.435, 1.147, 6.768], [3.135, 2.264, 6.26], [9.962, 4.317, 7.048], [7.217, 0.022, 10.724], [4.354, 2.448, 8.662], [2.32, 7.533, 7.746], [6.473, 6.124, 6.077], [8.878, 5.3, 6.324], [1.109, 0.936, 5.24], [4.331, 8.515, 9.433], [0.96, 6.769, 8.221], [9.624, 3.639, 8.494], [4.681, 8.892, 6.971], [5.628, 5.337, 7.228], [1.803, 1.941, 9.012], [3.78, 10.468, 5.162], [9.729, 10.141, 11.643], [1.569, 3.368, 13.306], [1.091, 10.068, 9.766], [5.886, 5.751, 21.652], [7.141, 2.249, 23.234], [8.483, 4.052, 17.739], [4.191, 2.215, 19.361], [8.61, 5.753, 21.839], [5.887, 2.25, 21.652], [5.849, 0.5, 23.608], [3.402, 7.636, 18.187], [5.848, 7.506, 23.608], [2.291, 2.065, 19.362], [5.673, 2.16, 17.804], [10.048, 3.827, 16.364], [0.594, 4.002, 23.6], [9.726, 7.502, 22.127], [2.258, 9.458, 18.157], [9.864, 7.597, 19.97], [4.554, 7.565, 19.973], [6.19, 8.046, 13.608], [8.698, 0.03, 14.13], [7.143, 9.248, 23.234], [7.061, 7.5, 19.565], [3.362, 2.252, 21.848], [5.89, 9.246, 21.65], [9.724, 4.001, 22.126], [0.595, 0.501, 23.601], [9.9, 9.202, 17.898], [8.611, 9.25, 21.84], [4.562, 4.094, 19.976], [7.037, 9.505, 14.852], [4.474, 7.504, 22.138], [7.863, 8.794, 12.649], [8.291, 7.5, 23.657], [3.036, 4.002, 23.66], [7.155, 4.472, 16.449], [5.848, 4.004, 23.609], [10.059, 3.998, 19.972], [8.289, 4.002, 23.652], [1.886, 9.25, 23.234], [2.783, 5.301, 14.627], [0.594, 7.501, 23.601], [7.479, 9.872, 18.372], [9.509, 5.966, 17.983], [5.792, 5.72, 19.515], [7.979, 1.312, 12.828], [0.354, 2.201, 19.373], [0.637, 5.746, 21.644], [7.36, 4.714, 19.234], [1.888, 5.749, 23.232], [7.143, 5.752, 23.233], [8.916, 2.146, 18.396], [4.754, 0.414, 20.022], [1.888, 2.892, 15.902], [9.724, 0.502, 22.128], [3.359, 9.254, 21.848], [3.035, 0.502, 23.663], [3.36, 5.753, 21.846], [0.634, 2.249, 21.646], [8.29, 0.5, 23.655], [4.475, 0.502, 22.139], [10.238, 0.397, 19.997], [8.501, 7.746, 18.222], [0.704, 9.126, 19.466], [5.943, 9.25, 19.543], [4.476, 4.004, 22.137], [4.704, 8.203, 15.132], [1.421, 4.692, 16.29], [6.34, 6.273, 14.326], [0.636, 9.247, 21.646], [8.607, 2.251, 21.84], [1.888, 2.251, 23.232], [3.034, 7.502, 23.661], [0.459, 5.769, 19.469], [6.302, 6.017, 16.147], [5.953, 9.168, 16.309], [5.046, 1.337, 17.044], [7.187, 7.607, 16.72], [2.135, 10.309, 15.149], [1.57, 4.689, 18.266], [9.89, 6.673, 12.755], [3.756, 1.3, 17.363], [10.481, 6.027, 14.903], [5.548, 0.616, 16.168], [8.968, 0.929, 15.91], [0.098, 2.133, 15.724], [2.446, 6.736, 16.693], [3.171, 7.138, 15.039], [2.171, 0.342, 16.871], [1.841, 7.323, 19.456], [4.896, 9.029, 17.824], [8.951, 0.416, 17.689], [10.217, 6.375, 13.813], [5.014, 6.172, 17.649], [0.604, 1.186, 17.417]]}, "run_times": ["melt and quench of 2 cells with the learned potential PET-MAD, 64 runs (165 atoms): 2,053 to 5,381 s each on 4 vCPUs (AMD EPYC, Intel Xeon).", "r²SCAN relaxation, 126 runs (165 atoms): 139 to 1,157 s each on 16 vCPUs (AMD EPYC, Intel Xeon).", "HSE06 single point, 4 runs (165 atoms): 400 to 751 s each on 16 vCPUs (AMD EPYC, Intel Xeon)."]}